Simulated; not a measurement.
{"film": "amorphous In–Ga oxide (In:Ga = 1:2)", "defect": "one or two trapped holes", "method": "Plane-wave PAW DFT in our DFT code, at the one k-point (¼, ¼, ¼) and at the film's own fixed lattice. r²SCAN found the structures, with the middle of a smooth cutoff at 330 eV in the searches and then at 540 eV. HSE06, DD-PBE0 and HISS are single points at those structures, at 510 eV. DD-PBE0 has 1/ε∞ = 0.284 of exact exchange, by the film's calculated ε∞, and HISS is a double range-separated hybrid. An even number of electrons was relaxed without spin, and then tested for a lower magnetic state in r²SCAN, but not in the hybrids. \"HSE06, relaxed\" is no single point, but has each structure converged again in HSE06. At each charge DFT relaxed starting structures about the site. Where a first round of those gave a form of the wanted sort, with an even number of electrons, a learned potential proposed more. The lowest form of that sort was taken, which needn't be the lowest in the cell. Where hops were searched, it then settled, step by step, into any lower minimum that it reaches with its charge kept, either over less than 0.2 eV or, if that minimum is no hop away, by a way no higher than its lowest hop. The film wasn't annealed about it. No atom comes or goes, and charge 0 is the perfect film. At +2 two O are bonded, as a peroxide. The first starts lay within about 3.5 Å of the chosen O, and were followed wherever they relaxed to. At +1 one hole is trapped, within 4.2 Å of the chosen O, and may lie on other atoms. A single hole counts as trapped if two atoms have at least 0.45 of its spin in r²SCAN, by Hirshfeld's moments. r²SCAN tends to spread a hole, and to distort the film too little about it. It may find none where a hybrid would, and the hybrids' single points may bind one too weakly. That, or a missed form, would make the correlation energy U too low. So a hole was also relaxed in HSE06 directly, with the metals pushed back from one O near the defect, and the spin set there. It began from r²SCAN's lowest minimum, or from the form with no hole, and r²SCAN's starts may include its result. In \"HSE06, relaxed\", levels and comparisons between sites take the lower of the two forms, unless that hole went over 4.2 Å away. Where it's over 0.1 eV the lower, those comparisons leave out the other methods' values that involve this charge, as a film's means always do. They leave out those values in every method where HSE06's hole didn't stay at the defect, and r²SCAN's lies over 0.2 eV above one that spread or went elsewhere. A formation energy has the Fermi level at the same method's conduction edge and has Kumagai and Oba's correction for a charge's images. A level (q/q′) is the Fermi level at which those charges' lowest forms tie. Unless they say otherwise, levels are counted from the same method's conduction edge in the perfect cell, with its atoms at rest, so a positive one is in the band. The valence edge is that cell's highest filled level, and a level under it means that the holes would rather be in the band. Two charges' forms may lie at different places, and what is calculated from both then includes the energy of that move. A site that has no such form, as one that traps nothing, has no value. Two sites that lead to one form count once. Each quantity is over the sites that have it in all the methods shown, if there are at least four, and a method that lacks over a fifth of its sites isn't shown. Any groups are by the metals about the defect's anion, or for a level or a filling about the O that was taken out.", "film's_making": "The film is modelled by 8 cubic, periodic and stoichiometric cells of 180 atoms, with no surface and no hydrogen of their own. A learned potential cooled each from a melt, at 10 K/ps from 1,900 to 700 K, at no pressure. r²SCAN relaxed the cells to zero pressure, though a cube keeps a shear stress of about 1 GPa, and aged them: it put a vacancy (neutral, and +2) or a proton at each O, or a hydride beside each metal atom, relaxed, undid that and relaxed again, and kept any form that was over 0.04 eV lower with no O–O or metal–metal bond. A wider search can still find lower ones. A sputtered or ALD film isn't made so, and its structure may differ.", "known_errors": {"levels": "At 30 sites of ten such defects in three compositions, r²SCAN's search was repeated with up to twice the starts and other random shakes. Of their 55 forms, 51 kept their energy within 0.05 eV. The other four differed by 0.3 to 0.5 eV (20 to 35% of r²SCAN's mean gap), two each way, so a search can miss a lower form. In cells four times as large, relaxed again in r²SCAN at the lower cutoff and with no new search, 55 formation energies moved by 0.13 eV, and 39 levels by 0.12 (root mean squares; both about 9% of that gap). Those of charged added O, of two holes and of two trapped electrons moved by up to 0.5. One lone hole spread further there. At the same structures, 16 r²SCAN levels differed in VASP by 0.04 eV, and 47 formation energies by 0.08 (root mean squares; 3 and 6% of that gap). From each method's conduction edge, 27 two-electron levels of added O, and of N, F or Cl in an O's place, lay on average 0.60 eV higher in r²SCAN than in the RPA with G₀W₀'s edge, and 0.42 higher in HSE06 (20 and 14% of G₀W₀'s gap). DD-PBE0's and HISS's differed from the RPA's by 2 and 4% of it (root mean squares)."}, "lab_check": {"levels": "No energy or level of this defect in an amorphous film was compared with a measurement, so those and their trends with composition are unchecked. We found no sound measured energy of a peroxide of In, Ga or Zn. In crystals, the enthalpies of making Li₂O₂, SrO₂ and BaO₂ from their metals' oxides and O₂ were compared with measured ones, at 298 K and with r²SCAN's harmonic modes. HSE06's were too high by 0.29 eV for each added O (a root mean square; 49% of their size), which misses our bar of 0.2 eV, DD-PBE0's by 49%, HISS's by 41% and r²SCAN's by 27%. HSE06's changes between metals were off by 17% of the measured changes, within our bar of 50%. In crystalline β-Ga₂O₃ a spin resonance is put down to a hole that traps itself on one O, though that is disputed. r²SCAN's search found none there, which is a miss. HSE06's direct relaxation was added after that, and so doesn't count, but traps one, with its level 0.14 eV (3% of the gap) over the valence edge. HSE06's gap of amorphous InGaZnO₄ is 21% under measured ones, and DD-PBE0's and HISS's are 8 to 9% over."}, "density_g/cm³": 5.82, "sites": "8 in 8 cells, each an O that was chosen for having the largest share of its cell's highest filled level in r²SCAN", "mean_gap_eV": {"r²SCAN": 1.85, "HSE06": 2.92, "DD-PBE0": 3.95, "HISS": 3.9, "HSE06, relaxed": 2.97}, "sites_with_a_form_from_r²SCAN's_search,_by_charge": {"+2": 8, "+1": 8}, "the level (+2/0) from the conduction edge, in eV": {"sites": 8, "mean": {"r²SCAN": -1.58, "HSE06": -1.77, "DD-PBE0": -2.22, "HISS": -2.23, "HSE06, relaxed": -1.79}, "standard_deviation": {"r²SCAN": 0.21, "HSE06": 0.2, "DD-PBE0": 0.2, "HISS": 0.2, "HSE06, relaxed": 0.19}, "least": {"r²SCAN": -1.81, "HSE06": -1.99, "DD-PBE0": -2.43, "HISS": -2.43, "HSE06, relaxed": -2.0}, "most": {"r²SCAN": -1.29, "HSE06": -1.49, "DD-PBE0": -1.94, "HISS": -1.94, "HSE06, relaxed": -1.52}}, "the level (+2/+1) from the conduction edge, in eV": {"sites": 8, "mean": {"HSE06, relaxed": -1.39}, "standard_deviation": {"HSE06, relaxed": 0.21}, "least": {"HSE06, relaxed": -1.63}, "most": {"HSE06, relaxed": -0.98}}, "the level (+1/0) from the conduction edge, in eV": {"sites": 8, "mean": {"HSE06, relaxed": -2.19}, "standard_deviation": {"HSE06, relaxed": 0.24}, "least": {"HSE06, relaxed": -2.48}, "most": {"HSE06, relaxed": -1.77}}, "the level (+2/0) over the valence edge, in eV": {"sites": 8, "mean": {"r²SCAN": 0.26, "HSE06": 1.15, "DD-PBE0": 1.73, "HISS": 1.67, "HSE06, relaxed": 1.18}, "standard_deviation": {"r²SCAN": 0.15, "HSE06": 0.14, "DD-PBE0": 0.14, "HISS": 0.14, "HSE06, relaxed": 0.14}, "least": {"r²SCAN": 0.06, "HSE06": 0.96, "DD-PBE0": 1.55, "HISS": 1.51, "HSE06, relaxed": 0.97}, "most": {"r²SCAN": 0.54, "HSE06": 1.4, "DD-PBE0": 1.99, "HISS": 1.93, "HSE06, relaxed": 1.42}}, "the level (+2/+1) over the valence edge, in eV": {"sites": 8, "mean": {"HSE06, relaxed": 1.57}, "standard_deviation": {"HSE06, relaxed": 0.19}, "least": {"HSE06, relaxed": 1.21}, "most": {"HSE06, relaxed": 1.88}}, "the level (+1/0) over the valence edge, in eV": {"sites": 8, "mean": {"HSE06, relaxed": 0.78}, "standard_deviation": {"HSE06, relaxed": 0.18}, "least": {"HSE06, relaxed": 0.61}, "most": {"HSE06, relaxed": 1.17}}, "the correlation energy U, which is the second electron's level less the first's, in eV": {"sites": 8, "mean": {"HSE06, relaxed": -0.79}, "standard_deviation": {"HSE06, relaxed": 0.23}, "least": {"HSE06, relaxed": -1.1}, "most": {"HSE06, relaxed": -0.47}}, "the formation energy at charge +2, in eV": {"sites": 8, "mean": {"r²SCAN": 3.17, "HSE06": 3.54, "DD-PBE0": 4.44, "HISS": 4.46, "HSE06, relaxed": 3.58}, "standard_deviation": {"r²SCAN": 0.41, "HSE06": 0.4, "DD-PBE0": 0.4, "HISS": 0.4, "HSE06, relaxed": 0.38}, "least": {"r²SCAN": 2.58, "HSE06": 2.98, "DD-PBE0": 3.87, "HISS": 3.88, "HSE06, relaxed": 3.04}, "most": {"r²SCAN": 3.63, "HSE06": 3.98, "DD-PBE0": 4.87, "HISS": 4.86, "HSE06, relaxed": 4.01}}, "the formation energy at charge +1, in eV": {"sites": 8, "mean": {"HSE06, relaxed": 2.19}, "standard_deviation": {"HSE06, relaxed": 0.24}, "least": {"HSE06, relaxed": 1.77}, "most": {"HSE06, relaxed": 2.48}}}